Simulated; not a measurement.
{"formula": "Sr2Cu4As3P", "space_group": "P-4m2", "property": "optical response and colour of a metal", "method": {"name": "r²SCAN", "program": "dft", "known_error": "In our tests on 21 metals, its reflectance near 633 nm missed the measured one by 4 percentage points in the median, but by 19 to 28 in copper, TiN and AuAl₂, and in an earlier test by 38 in VN."}, "notes": ["The spectrum is that of independent particles, without local fields or spin–orbit coupling. The free electrons' damping isn't calculated, but taken as 0.1 eV. The transitions between bands are smeared by 0.1 eV, and their lifetimes, which would smooth peaks and dips, are left out.", "A reflectance is a flat surface's at normal incidence, and the colour is that of its mirror reflection in daylight. They and ε are means over polarisations. The film is free-standing and has that mean ε, and the sunlight is AM1.5G. The sphere is far smaller than the wavelength, and a value for a range is a mean over photon energy. The dip is the lowest clear local minimum from 390 to 750 nm, and its place is only rough.", "r²SCAN puts the filled d bands of Cu too high, so any transitions from them begin too low, in a true metal by some tenths of an eV.", "The lowest plasmon is taken as the first energy at which ε₁ rises through zero with an ε₂ under 2, or under 5 if that zero is sharp. The strongest peak of energy loss can lie far higher. Over 8 eV ε₁ often grazes zero, so the plasmon can be many eV wide, and another zero could have counted. Its energy hasn't been tested against measurement."], "values": {"unscreened_plasma_energy_of_free_electrons_eV": 4.52, "least_unscreened_plasma_energy_over_polarisations_eV": 2.36, "polarisation_of_plasmon_and_onset": "across c", "lowest_plasmon_eV": 14.9, "interband_onset_eV": null, "reflectance_percent": {"450 nm": 37, "550 nm": 26, "633 nm": 35, "650 nm": 37}, "permittivity_at_633_nm": {"ε1": 2.2, "ε2": 4.0}, "dip_in_reflectance": {"wavelength_nm": 560, "reflectance_percent": 25}, "interband_ε2": {"0.5 eV": 52, "0.75 eV": 30, "1 eV": 14, "1.25 eV": 6.1, "1.5 eV": 4.7, "2 eV": 3.6, "3 eV": 11, "5 eV": 8.3}, "colour_CIELAB": {"L*": 60, "a*": 9, "b*": -11, "C*": 14}, "sunlight_absorbed_by_an_opaque_piece_percent": 49, "daylight_through_a_10_nm_film_percent": 60, "width_of_hyperbolic_range_eV": 0.26, "absorption_of_a_small_sphere_in_water_um2_per_um3": {"400 to 700 nm": 16, "700 to 1350 nm": 11}, "mean_interband_ε2_from_800_to_2500_nm": 18}, "structure": {"cell": {"a": 4.279, "c": 9.929}, "sites": [["Sr", "2g", 0, 0.5, 0.2501], ["Cu", "1a", 0, 0, 0], ["Cu", "1b", 0.5, 0.5, 0], ["Cu", "2g", 0, 0.5, 0.6171], ["As", "1c", 0.5, 0.5, 0.5], ["As", "2g", 0, 0.5, 0.8669], ["P", "1d", 0, 0, 0.5]], "relaxed_in": "r²SCAN", "starting_structure": "a calculated one from the Alexandria database"}, "ground_state": {"method": "r²SCAN", "program": "dft", "energy_above_hull_meV_per_atom": 18, "magnetic_order": "none"}, "notes_on_the_results": {"notes": ["The free electrons' plasma energy is 4.52 eV (5.3 across c and 2.4 along c). The plasmon is given for light polarised across c, where the crystal conducts best. That polarisation's ε₁ first rises through zero at 2.07 eV, but with an ε₂ of 4.2 that is too damped to count as a plasmon. With such a loss a zero counts only if its width is under a fifth of its energy, and this one's width is 0.55 eV. The lowest zero that is sharp, or has little loss, is the plasmon at 14.90 eV. By axis, the lowest plasmons are: none under 8 eV (a zero at 2.07 eV is too damped) across c and 1.30 eV along c.", "Up to 8 eV, the mean ε₂ of the transitions between bands has a local peak of 14 at 3.4 eV. For light polarised across c, the ε₂ of the transitions between bands is already over 1 at 0.3 eV, the lowest energy that is looked at, so no onset is given. A clear window, in which it stays under 1 just above the plasmon, is looked for only where the plasmon lies under 5 eV.", "At 633 nm, by axis, ε is −1.5 + 4.8i across c and 9.5 + 2.5i along c. Depending on the polarisation, it reflects 39% across c and 27% along c, a contrast of 12 points.", "Between 0.5 and 5 eV, a small sphere of it in water absorbs with its most prominent peak at 1.87 eV, where its cross-section for each volume is 27 μm² per μm³ and ε is −2.6 + 5.1i for the polarisation that absorbs most. By 5 eV that cross-section has risen further, to 54. The sphere's plasmon needs ε₁ near −3.5 and a small ε₂.", "From 1.43 eV to 1.69 eV the crystal is hyperbolic: ε₁ is negative for one polarisation and positive for another, and in both larger in size than ε₂. The loss matters least at 1.49 eV, where ε is −10 + 6.9i across c and 3.6 + 2.4i along c. Its lower end is set by the positive ε₁, and just beyond it ε is 2.3 + 2.5i along c. Its upper end is set by the negative ε₁, and just beyond it ε is −5.4 + 5.5i across c."]}, "run_times": {"this_property": ["r²SCAN single point with independent-particle optics (10 atoms, 294 k-points, 147-point k-mesh for the optics, 139 bands, k·p interpolation between the k-points): 73 s on 4 vCPUs (AMD EPYC)."]}}